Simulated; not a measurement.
{"formula": "ZrO2", "space_group": "Pca2_1", "property": "point defect", "of": {"defect": "Nb on Zr's site"}, "method": {"name": "HSE06 supercell at one k-point, with the atoms relaxed from where r²SCAN left them after a search in PBEsol, and corrected for its size, with r²SCAN's changes of energy in a larger supercell of 192 atoms", "program": "VASP 6.6.1, with our DFT code for the band gap and the permittivities, and pydefect 0.10.1 for the correction", "known_error": "Twenty donors' levels were 0.13 eV from measured ones on average, but the eight deeper than 0.1 eV were 0.3 off and the worst 1.2; those tests had no larger supercell and no relaxation in the hybrid."}, "notes": ["Charges from +1 to −1 were calculated, in a supercell of 96 atoms whose images lie 10.6 Å apart. There, at one mean-value k-point, away from Γ, VASP relaxed 19 defect structures with PBEsol, and then, with r²SCAN, the best at each charge that the defect held. A relaxation stops, often at its first step in the second functional, once it is predicted to gain under 4 meV more in the first or 8 meV in the second, and that gain is counted. One that runs out of steps may have up to 50 meV left. The size correction (after Kumagai and Oba) uses a static permittivity of 22 to 28 by axis.", "Where Nb has a partly filled d or f shell, its levels are less sure, since its starting structures and spins are r²SCAN's, and a hybrid too can misplace such a shell.", "Each charge's spin was chosen in PBEsol, at a k-point that splits degenerate levels, so a higher one may be the true one. Only the nearest neighbours are listed, so longer bonds may be left out.", "The remaining notes are on the crystal's structure and ground state.", "The gap in r²SCAN is typically 20 to 30% too narrow, by our tests."], "caution": "Some of these results are doubtful; see the notes after them.", "structure": {"cell": {"a": 5.287, "b": 5.073, "c": 5.098}, "sites": [["Zr", "4a", 0.0306, 0.2336, 0], ["O", "4a", 0.1342, 0.4323, 0.3582], ["O", "4a", 0.2294, 0.9637, 0.7512]], "relaxed_in": "r²SCAN", "starting_structure": "a calculated one from the Materials Project"}, "values": {"host_band_gap_eV": 5.51, "stable_charges": [1, 0, -1], "transition_levels": [{"charges": "+1/0", "above_valence_band_eV": 3.69, "below_conduction_band_eV": 1.81}, {"charges": "0/-1", "above_valence_band_eV": 4.25, "below_conduction_band_eV": 1.25}], "capture_of_a_carrier": {"charge_before": 0, "captures": "hole", "zero_phonon_line_eV": 3.69, "relaxation_energy_eV": 0.92, "mean_phonon_energy_meV": 75, "huang_rhys_factor": 12.2, "classical_barrier_to_nonradiative_capture_eV": 2.1, "emission_peak_if_radiative_eV": 2.77, "emission_width_at_300_K_eV": 0.65}}, "ground_state": {"method": "r²SCAN", "program": "our DFT code", "energy_above_hull_meV_per_atom": 17, "magnetic_order": "none"}, "notes_on_the_results": {"notes": ["VASP then relaxed the perfect cell and three of the defect's structures in HSE06, on the same lattice. The perfect cell's atoms moved by up to 0.02 Å, which gained 0.04 eV, and the defect's structures were given the same moves beforehand. The valence-band top is the perfect cell's highest level, moved by r²SCAN's step from its k-point to the true top. The gap of 5.51 eV is HSE06's by our DFT code on r²SCAN's structure, plus the 0.01 eV by which relaxing widened it at the cell's k-point.", "With r²SCAN, VASP also relaxed the states that are stable or nearly so in a larger supercell, of 192 atoms whose images lie 14.4 Å apart, and corrected them likewise. That changed their energies by −0.01 eV at +1, −0.01 eV at 0 and +0.02 eV at −1. HSE06 wasn't run in that cell, and its energies at those charges are given the same changes.", "As the Fermi level rises through the gap, the defect's charge goes from +1 to 0, then −1. (+1/0) lies 3.69 eV above the valence-band top and 1.81 eV below the conduction-band bottom. (0/−1) lies 4.25 eV above the valence-band top and 1.25 eV below the conduction-band bottom.", "Counting from the valence-band top, the study from r²SCAN's energies, in HSE06's gap of 5.50 eV on r²SCAN's structure, has (+1/0) at 3.84 eV; (0/−1) at 4.24 eV.", "At a charge of +1, it has 7 O at 1.91 to 2.24 Å, where Zr had 7 O at 2.04 to 2.29 Å. At a charge of 0, with one unpaired electron and 92% of the atoms' spin on one Nb, it has 7 O at 2.05 to 2.29 Å, where Zr had 7 O at 2.04 to 2.29 Å. At a charge of −1, with two unpaired electrons and 91% of the atoms' spin on one Nb, it has 7 O at 2.14 to 2.34 Å, where Zr had 7 O at 2.04 to 2.29 Å.", "The defect's own relaxation in HSE06 gained 0.01 eV at +1, 0.01 eV at 0 and 0.01 eV at −1.", "At a charge of 0 the defect can capture a hole from the valence-band top, which frees 3.69 eV. The atoms then move, by 1.5 amu^½ Å in mass-weighted distance, and give 0.92 eV to phonons, so the emission peaks at 2.77 eV. Of that relaxation, 0.31 eV is the correction for the cell's size, mostly for the ions' polarisation beyond it. The motion and its forces are only those within the cell. By the forces that set off that motion, the phonons' mean energy is 75 meV, and so the Huang–Rhys factor is 12. That makes the band 0.62 eV wide at half its height in the cold, and 0.65 eV at 300 K. The two states' parabolas cross 2.1 eV up, which is the classical barrier to capture without light. Any error in HSE06's gap passes into these energies. Stiff modes rule the phonons' mean energy, so the Huang–Rhys factor is a lower bound. In our one test, HSE06 put the emission of C in GaN 0.6 eV too low.", "HSE06 often makes so wide a gap too narrow, by a few tenths of an eV or, in the widest, by over 2 eV, so levels may lie further from one edge or both than is given, and one just inside the true gap may be missed.", "The remaining notes are on the crystal's structure and ground state.", "The crystal lies 17 meV per atom above another structure of this formula, a measured one (COD 2300296) in space group P2_1/c."]}, "run_times": {"this_property": ["Our DFT code, r²SCAN single point (12 atoms, 72 k-points): 4 s on 4 vCPUs (AMD EPYC).", "Our DFT code, HSE06 single point with band energies (12 atoms, 36 k-points, bands at 8 k-points): 55 s on 16 vCPUs (Intel Xeon).", "Our DFT code, r²SCAN single point with band energies (12 atoms, 128 k-points, bands at 4 k-points): 6 s on 4 vCPUs (AMD EPYC).", "Our DFT code, r²SCAN DFPT Γ-point phonons, permittivity and Born charges with their ground state (12 atoms, 72 k-points, further k-points of its own for the field's response): 13 s on 16 vCPUs (AMD EPYC).", "pydefect, finite-size charge corrections, 25 runs: 2 to 3 s each on 4 vCPUs, summing to 52 s.", "Its runs, timed or not, include those on the perfect crystal, and the semilocal search for the defect's structures."]}}